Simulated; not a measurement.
{"step": "CH3NCH2* → CH3NCH* + H*", "face": "Ir(111)", "about": "Part of a network of reactions for the thermal atomic layer deposition of Ir on itself. The slab was cut from the crystal at rev-vdW-DF2's lattice (a = 3.859 Å), and is 11.1 Å thick, with its lowest 67% of atoms held. In rev-vdW-DF2's tests of this slab with Cl, CO and an adatom, a finer k-mesh than the energies' moved an energy of adsorption by up to 0.02 eV (1.0%), a wider cell (where the site was the same) by 0.05 eV (2.3%), and more held layers by 0.06 eV (2.9%), where the percentages are of those energies' mean size.", "method": "Plane-wave PAW DFT in our DFT code. rev-vdW-DF2 made the structures and vibrations, from starts that learned potentials proposed, and r²SCAN+rVV10, optB88-vdW and RPBE are single points on those structures. optB88-vdW is close kin to rev-vdW-DF2, so their agreement shows little, and RPBE has no dispersion, so it binds large fragments too weakly. A star marks what is adsorbed. Each fragment is alone in its cell on a clean face, where a film that grows is crowded and rough. Energies are electronic, with no zero-point energy unless they say so. The slab is Ir96, with its lowest 64 atoms held, in a cell of 1.03 nm² by 27.5 Å, with a dipole correction. Its k-mesh is 2×2 shifted for structures and 3×3 shifted for energies, which are extrapolated from a Gaussian smearing of 0.2 eV. Each energy had a search for lower electronic states. rev-vdW-DF2's also tested for a magnet, and the other methods have spin only where it found one. Wavenumbers are with the slab held still, so by the reduced mass the stretch of a bond to one of its atoms is too low, by up to about half where that atom is much the lighter. Reactants and products are each at their lowest found, and apart, from runs that aren't among those timed here. Free molecules and solids were relaxed in rev-vdW-DF2 too, in cells and meshes of their own, and each method has one cutoff for them and the slab. Atoms count as bonded within 1.22 times the sum of their covalent radii plus 0.1 Å, and hollows of different stacking aren't told apart.", "search": "The learned potential PET-MAD began 18 scans and 40 guesses with the bonds half made, and refined the lowest, which it also tried at 24 other places. Another learned potential climbed from 32 copies of the lowest tops. DFT tried 3 of the lowest paths, and a lower one may exist. Moves between sites and conformers are taken to be faster than the step. One calculator jumped between all these structures, which is the likely cause of any warning on its trajectory's energy.", "known_errors": ["Against 15 barriers of small molecules on Ru, Rh, Ir and NiAl, derived from measurements (three are those of functionals that match molecular beams, one of them RPBE), the mean absolute error was 0.41 eV (46% of the mean size) in rev-vdW-DF2, 0.50 (55%) in r²SCAN+rVV10, 0.35 (39%) in optB88-vdW and 0.16 (18%) in RPBE. On average rev-vdW-DF2 put the 7 from the gas 0.56 eV (77%) too low, the 5 splittings on the surface 0.29 eV (31%) too low and the 3 recombinations 0.28 eV (22%) too high. In rev-vdW-DF2, 29 differences between them of over 0.2 eV (0.87 on average) were 58% off, and 86% had the right sign. So rev-vdW-DF2 missed our pass mark (0.2 eV and 25%, with differences under 50% off and 85% right in sign). RPBE met it. Trends between faces are barely tested. No measured case had a halogen, a precursor or a large ligand, or was on Mo or a silicide.", "A random 162 steps were searched again on PET-MAD alone, about three times as hard and from another seed. In rev-vdW-DF2 its top was over 0.1 eV lower (about 14% of a typical barrier) in 24, and that much higher in 11. Only 10 of the lower ones were converged saddles that lead to the products, and those were at most 0.5 eV lower.", "As a test of the program alone, VASP made r²SCAN+rVV10 single points on the same structures for 1099 steps of smaller fragments without spin. Its barriers differed from our DFT code's by a mean 0.004 eV (0.6% of their mean size), and by at most 0.03."], "outcome": "The top is a saddle that was converged on DFT's forces, with a negative curvature along its mode. DFT relaxations from its two sides gave the structures before and after it. Those could stop at 0.05 eV/Å, so either may be a shelf and no true minimum.", "top_above_the_reactants_eV": {"rev-vdW-DF2": 0.66, "r²SCAN+rVV10": 0.72, "optB88-vdW": 0.68, "RPBE": 0.58, "range": "0.14 eV, 21% of their mean size (0.06 eV without RPBE)"}, "top_above_the_free_molecule_eV": {"rev-vdW-DF2": -1.32, "r²SCAN+rVV10": -1.55, "optB88-vdW": -1.23, "RPBE": -0.27, "range": "1.28 eV, 117% of their mean size (0.32 eV without RPBE)", "signs": "agree"}, "reaction_energy_eV": {"rev-vdW-DF2": -0.25, "r²SCAN+rVV10": -0.31, "optB88-vdW": -0.27, "RPBE": -0.38, "range": "0.13 eV, 43% of their mean size (0.06 eV without RPBE)", "signs": "agree"}, "rates": {"about": "By transition-state theory, at kT/h over the highest in free energy of the top and the two sides, with no tunnelling, diffusion or count of equivalent paths. Where two fragments meet, a constant is per site, and is to be multiplied by both coverages. The adsorbate's atoms vibrate harmonically on a rigid slab, with imaginary modes and those under 50 cm⁻¹ raised to that, which understates the entropy of what is loosely bound.", "°C": [200, 300, 400], "forward": {"rev-vdW-DF2_zero_point_change_to_the_top_eV": -0.12, "rev-vdW-DF2_prefactor_over_the_top_at_300_°C_per_s": "3.2e+13", "log10_rate_constant_per_s": {"rev-vdW-DF2": [7.7, 8.8, 9.5], "r²SCAN+rVV10": [7.0, 8.2, 9.1], "optB88-vdW": [7.5, 8.6, 9.4], "RPBE": [8.6, 9.5, 10.2], "range": [1.6, 1.3, 1.1], "range_without_RPBE": [0.7, 0.6, 0.4]}}, "backward": {"rev-vdW-DF2_zero_point_change_to_the_top_eV": 0.0, "rev-vdW-DF2_prefactor_over_the_top_at_300_°C_per_s": "4.9e+12", "log10_rate_constant_per_s": {"rev-vdW-DF2": [2.9, 4.6, 5.8], "r²SCAN+rVV10": [1.7, 3.6, 5.0], "optB88-vdW": [2.6, 4.4, 5.6], "RPBE": [2.5, 4.3, 5.5], "range": [1.2, 1.0, 0.8], "range_without_RPBE": [1.2, 1.0, 0.8]}}, "from_the_gas": {"about": "Of an ideal gas that is trapped at every collision, and then either leaves or takes this step, on 15 sites a nm².", "collisions_per_site_and_s_at_10_Pa": [12000.0, 11000.0, 10000.0], "log10_chance_per_collision": {"rev-vdW-DF2": [0.0, 0.0, 0.0], "r²SCAN+rVV10": [0.0, 0.0, 0.0], "optB88-vdW": [0.0, 0.0, 0.0], "RPBE": [-1.6, -2.1, -2.4], "range": [1.6, 2.1, 2.4], "range_without_RPBE": [0.0, 0.0, 0.0]}}}, "in_rev-vdW-DF2": {"apart": {"CH3NCH2*": "C to 1 Ir; N to 2 Ir", "CH3NCH*": "C to 1 Ir; N to 1 Ir", "H*": "H to 1 Ir"}, "along_the_path": {"before": {"eV_against_the_top_on_the_structures_mesh": -0.66, "parting_C1–H2_Å": 1.1, "bonded": "C to 1 Ir; N to 2 Ir"}, "top": {"eV_against_the_top_on_the_structures_mesh": 0.0, "parting_C1–H2_Å": 1.2, "bonded": "C to 1 Ir; N to 1 Ir"}, "after": {"eV_against_the_top_on_the_structures_mesh": -0.83, "parting_C1–H2_Å": 2.8, "bonded": "C to 1 Ir; H to 1 Ir; N to 1 Ir"}}, "at_the_top": {"bonds_to_the_slab_Å": {"C1–Ir(s)": [2.12], "N4–Ir(s)": [1.96]}, "own_bonds_Å": {"C1–H2": 1.2, "C1–H3": 1.1, "C1–N4": 1.39, "N4–C5": 1.45, "C5–H6": 1.1, "C5–H7": 1.1, "C5–H8": 1.11}, "bader_charge_e": -0.17, "bader_charges_e": {"C1": 0.27, "H2": 0.0, "H3": 0.06, "N4": -0.97, "C5": 0.35, "H6": 0.05, "H7": 0.03, "H8": 0.04}, "work_function_eV": {"clean": 5.75, "with_it": 4.8}, "d_band_centre_of_the_bonded_atoms_when_clean_eV": -2.13, "largest_move_of_a_slab_atom_Å": 0.12, "wavenumbers_cm-1": "111i 70 103 195 264 286 427 447 605 921 986 1055 1066 1158 1207 1343 1386 1408 1427 1877 2900 2940 2967 3019", "structure_Å": "C1 0.00 0.00 1.95; H2 1.10 -0.46 1.87; H3 -0.44 -0.46 2.85; N4 0.11 1.38 1.96; C5 0.10 2.17 3.17; H6 -0.26 3.18 2.95; H7 -0.54 1.69 3.93; H8 1.13 2.25 3.57; Ir(s) -0.91 -0.49 0.11; Ir(s) 0.43 1.94 0.11"}}, "notes": ["No barrier was sought between the gas and its adsorbed state."], "run_times": ["a search for a fragment's poses with the learned potential PET-MAD (104 atoms): 459 s on 16 vCPUs (AMD EPYC).", "a search for a step's saddles with the learned potential PET-MAD (104 atoms): 1,334 s on 16 vCPUs (AMD EPYC).", "rev-vdW-DF2 search for a saddle and its ends in our DFT code, with the learned potential PET-MAD choosing the steps, 2 runs (104 atoms): 234 to 2,418 s each on 16 vCPUs (AMD EPYC).", "rev-vdW-DF2 relaxation of a slab in our DFT code (96 atoms): 58 s on 16 vCPUs (AMD EPYC).", "rev-vdW-DF2 single point on a slab in our DFT code, with a search for lower electronic states, 3 runs (96 to 104 atoms): 30 to 820 s each on 16 vCPUs (AMD EPYC).", "r²SCAN+rVV10 single point on a slab in our DFT code, with a search for lower electronic states, 2 runs (96 to 104 atoms): 206 to 385 s each on 16 vCPUs (AMD EPYC).", "optB88-vdW single point on a slab in our DFT code, with a search for lower electronic states, 2 runs (96 to 104 atoms): 52 to 109 s each on 16 vCPUs (AMD EPYC).", "RPBE single point on a slab in our DFT code, with a search for lower electronic states, 2 runs (96 to 104 atoms): 39 to 85 s each on 16 vCPUs (AMD EPYC).", "searches for saddles and their ends with a learned potential, and not DFT (104 atoms): 31 s on one shared H100.", "rev-vdW-DF2 force constants of an adsorbate by finite differences in our DFT code, 2 runs (104 atoms): 785 to 936 s each on 16 vCPUs (AMD EPYC)."]}